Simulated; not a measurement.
{"material": "amorphous AlGaO₃ on GaAs", "family": "amorphous insulators on silicon, germanium and other cubic channels", "design": {"channel": "GaAs", "host": "Al", "guest": "Ga", "share": 0.5, "nitrogen": 0}, "what": "one periodic stack of amorphous AlGaO₃ and GaAs(001), with two interfaces", "formula": "Al31Ga79As40O105", "method": "A stack is periodic, with two abrupt interfaces on GaAs(001), and has no native oxide, interlayer, hydrogen or fixed charge. Both of the channel's faces end in Ga. The insulator has just enough extra anions to take the electrons of the faces' cut bonds. The insulator was melted and quenched between the faces by the learned potential PET-MAD, with every mass set to 25 u, under restraints that keep the channel whole, its back bonds free of anions, the anions apart and the film unpolarised. Then r²SCAN relaxed it for up to about eight steps at one k-point, with the channel's inner planes held, and lined up the two sides by the potentials at their atoms. The insulator's edges are medians over 6 cells of the glass alone, which PET-MAD quenched and r²SCAN relaxed. They are from PBE0 with 1/ε∞ of exact exchange, in one snapshot of PET-MAD's zero-point and 300 K vibrations. The channel's edges are HSE06's at r²SCAN's lattice, with the valence edge raised as spin–orbit coupling raises r²SCAN's. The code is our DFT code, but for the channel's lattice and spin–orbit shift and the glass's ε∞, which are VASP's.", "check_against_measurements": {"summary": "This method failed its check, against internal photoemission from one group on 12 channels and photoemission from seven groups on silicon. Between channels, a change in the insulator's conduction edge over the channel's valence edge was 0.68 eV off (root mean square), where 0.5 was allowed and predicting no change gives 0.70. A change of insulator was 0.69 eV off for electrons, against 0.64, and 0.87 for holes, against 0.92. Without silica, both were about twice as far off as predicting no change. Against internal photoemission, the conduction edges of insulators other than silica lay 0.5 eV too low on silicon, on average, and 0.5 eV too high on germanium. Barriers for holes were 0.7 eV too high on average, and Al₂O₃'s and HfO₂'s on silicon 0.9 to 2.3 eV too high. Nine of the alloy channels weren't compared, SiGe among them. The channel's gap, which the barrier for electrons subtracts, is unchecked, as are the density, the permittivity and the bonds.", "properties": {}}, "caveats": ["The potential feels no long-range field, and it sets where the ions near the interface end up, and so the interface's dipole. Melting eight pairs again in r²SCAN moved their mean barriers by up to 0.7 eV, and the standard errors leave that out.", "A stack has a gap if r²SCAN gives it over 0.3 eV at its one k-point. The others are averaged in, and the mean is unsound if they are the majority.", "By our own rule, a cell is partly crystallised if its cations' strongest Bragg peak is over half a perfect crystal's. Glassy ones have 0.15 to 0.4 of it, and some lie between.", "The hybrid's gaps of these glasses can miss those of real films by about 2 eV either way. Silica's is 9.9 eV against a measured 8.9 (Afanas'ev and Stesmans, 2000)."], "against_photoemission": "This very pair wasn't compared. In the check's Al₂O₃ on GaAs, the insulator's conduction edge over the channel's valence edge is 0.12 eV below one group's measured value, and the barrier for holes is 1.19 eV above what follows from that group's gap of the insulator. In the check's AlLaO₃ on GaAs, the insulator's conduction edge over the channel's valence edge is 0.48 eV above one group's measured value, and the barrier for holes is 0.13 eV below what follows from that group's gap of the insulator. This design may miss by another amount.", "this_stack": {"electron_barrier_ev": 0.772, "hole_barrier_ev": 3.824, "r2scan_gap_at_one_k_point_ev": 1.581}, "mean_of_all_stacks": {"electron_barrier_ev": 0.803, "hole_barrier_ev": 3.793, "percent_with_a_gap": 90.0}, "partly_crystallised": false, "strongest_bragg_peak_of_the_cations": 0.2, "mean_atom_of_the_channel_faces": {"bonds_to_insulator_anions": 2.125, "bonds_to_insulator_cations": 0.312, "bonds_along_the_face": 0.0, "share_with_under_four_bonds": 0.0}, "largest_force_left_ev_angstrom": 0.091, "quench_ps": 14.4, "structure_from_learned_potential": {"lattice_angstrom": [[11.336, 0.0, 0.0], [0.0, 11.336, 0.0], [0.0, 0.0, 32.492]], "sites_fractional": [["Ga", 0.0232, 0.0199, 0.4306], ["Ga", 0.2739, 0.2823, 0.4377], ["Ga", 0.0315, 0.5506, 0.4431], ["Ga", 0.26, 0.7379, 0.4264], ["Ga", 0.5305, 0.0514, 0.4396], ["Ga", 0.7485, 0.2355, 0.4252], ["Ga", 0.5142, 0.4923, 0.4432], ["Ga", 0.7143, 0.7256, 0.4468], ["As", 0.1221, 0.3869, 0.3979], ["As", 0.3825, 0.1408, 0.3934], ["As", 0.1398, 0.8827, 0.3906], ["As", 0.3941, 0.6151, 0.3898], ["As", 0.6294, 0.3811, 0.3907], ["As", 0.8809, 0.1178, 0.3858], ["As", 0.6233, 0.8807, 0.4006], ["As", 0.8726, 0.636, 0.399], ["Ga", 0.0048, 0.2582, 0.3495], ["Ga", 0.2608, 0.0081, 0.3483], ["Ga", 0.0009, 0.7546, 0.3507], ["Ga", 0.2517, 0.5013, 0.3502], ["Ga", 0.5044, 0.2578, 0.3476], ["Ga", 0.7462, 0.9931, 0.349], ["Ga", 0.5031, 0.7553, 0.3501], ["Ga", 0.759, 0.5054, 0.3501], ["As", 0.125, 0.125, 0.3053], ["As", 0.375, 0.375, 0.3053], ["As", 0.125, 0.625, 0.3053], ["As", 0.375, 0.875, 0.3053], ["As", 0.625, 0.125, 0.3053], ["As", 0.875, 0.375, 0.3053], ["As", 0.625, 0.625, 0.3053], ["As", 0.875, 0.875, 0.3053], ["Ga", 0.0, 0.0, 0.2617], ["Ga", 0.25, 0.25, 0.2617], ["Ga", 0.0, 0.5, 0.2617], ["Ga", 0.25, 0.75, 0.2617], ["Ga", 0.5, 0.0, 0.2617], ["Ga", 0.75, 0.25, 0.2617], ["Ga", 0.5, 0.5, 0.2617], ["Ga", 0.75, 0.75, 0.2617], ["As", 0.125, 0.375, 0.2181], ["As", 0.375, 0.125, 0.2181], ["As", 0.125, 0.875, 0.2181], ["As", 0.375, 0.625, 0.2181], ["As", 0.625, 0.375, 0.2181], ["As", 0.875, 0.125, 0.2181], ["As", 0.625, 0.875, 0.2181], ["As", 0.875, 0.625, 0.2181], ["Ga", 0.0, 0.25, 0.1744], ["Ga", 0.25, 0.0, 0.1744], ["Ga", 0.0, 0.75, 0.1744], ["Ga", 0.25, 0.5, 0.1744], ["Ga", 0.5, 0.25, 0.1744], ["Ga", 0.75, 0.0, 0.1744], ["Ga", 0.5, 0.75, 0.1744], ["Ga", 0.75, 0.5, 0.1744], ["As", 0.125, 0.125, 0.1308], ["As", 0.375, 0.375, 0.1308], ["As", 0.125, 0.625, 0.1308], ["As", 0.375, 0.875, 0.1308], ["As", 0.625, 0.125, 0.1308], ["As", 0.875, 0.375, 0.1308], ["As", 0.625, 0.625, 0.1308], ["As", 0.875, 0.875, 0.1308], ["Ga", 0.9894, 0.0111, 0.0874], ["Ga", 0.2539, 0.2453, 0.0885], ["Ga", 0.9952, 0.5025, 0.0861], ["Ga", 0.2421, 0.7554, 0.0868], ["Ga", 0.4938, 0.0064, 0.0858], ["Ga", 0.746, 0.2511, 0.0836], ["Ga", 0.4977, 0.5029, 0.0881], ["Ga", 0.755, 0.745, 0.0874], ["As", 0.1249, 0.3695, 0.0463], ["As", 0.3757, 0.1356, 0.042], ["As", 0.1071, 0.8807, 0.0478], ["As", 0.3694, 0.6227, 0.043], ["As", 0.6173, 0.3833, 0.0431], ["As", 0.8704, 0.1266, 0.0359], ["As", 0.6317, 0.8745, 0.0462], ["As", 0.8745, 0.6258, 0.0389], ["Ga", 0.031, 0.236, 0.9966], ["Ga", 0.2244, 0.016, 0.0084], ["Ga", 0.9864, 0.7741, 0.9975], ["Ga", 0.2718, 0.4656, 0.0037], ["Ga", 0.5042, 0.2706, 0.9921], ["Ga", 0.768, 0.9622, 0.9959], ["Ga", 0.5251, 0.7281, 0.008], ["Ga", 0.7304, 0.5108, 0.9972], ["Ga", 0.3507, 0.058, 0.7167], ["O", 0.9562, 0.4257, 0.787], ["O", 0.9831, 0.5444, 0.5005], ["O", 0.6274, 0.4371, 0.875], ["Al", 0.3381, 0.5812, 0.8705], ["O", 0.3428, 0.7594, 0.4766], ["O", 0.1073, 0.9414, 0.8953], ["O", 0.6274, 0.2695, 0.714], ["Al", 0.618, 0.9472, 0.5693], ["O", 0.4799, 0.4583, 0.7563], ["O", 0.7453, 0.5273, 0.5236], ["O", 0.9244, 0.3034, 0.7013], ["Ga", 0.7039, 0.2418, 0.7731], ["Al", 0.7596, 0.7443, 0.7356], ["Ga", 0.3835, 0.9615, 0.5961], ["Ga", 0.7044, 0.1268, 0.5194], ["Ga", 0.9664, 0.5927, 0.7718], ["O", 0.7117, 0.3624, 0.6419], ["O", 0.0986, 0.7271, 0.9633], ["O", 0.0023, 0.3158, 0.5334], ["O", 0.2198, 0.8325, 0.8288], ["Al", 0.3595, 0.3905, 0.5126], ["O", 0.3481, 0.2202, 0.7241], ["O", 0.5795, 0.5471, 0.578], ["O", 0.5851, 0.4096, 0.49], ["O", 0.8152, 0.9852, 0.8689], ["O", 0.8052, 0.2351, 0.8193], ["O", 0.7113, 0.9597, 0.5211], ["O", 0.2929, 0.9224, 0.9722], ["Al", 0.1689, 0.6936, 0.8108], ["O", 0.3674, 0.059, 0.8289], ["O", 0.1974, 0.4125, 0.7497], ["Ga", 0.3902, 0.882, 0.5061], ["Ga", 0.9759, 0.9547, 0.8571], ["O", 0.8576, 0.3542, 0.8813], ["O", 0.532, 0.9577, 0.621], ["Ga", 0.1044, 0.0959, 0.9177], ["O", 0.5968, 0.6294, 0.469], ["O", 0.6994, 0.964, 0.9429], ["O", 0.8871, 0.7935, 0.7147], ["O", 0.3755, 0.4037, 0.4556], ["O", 0.7477, 0.2772, 0.5446], ["O", 0.4929, 0.4943, 0.6647], ["O", 0.4373, 0.3195, 0.5513], ["Al", 0.033, 0.3809, 0.7405], ["Al", 0.4838, 0.2054, 0.5813], ["O", 0.9978, 0.5533, 0.9085], ["Ga", 0.592, 0.4635, 0.6228], ["O", 0.9983, 0.0275, 0.7125], ["O", 0.4264, 0.777, 0.6713], ["Ga", 0.7958, 0.8611, 0.9099], ["O", 0.9883, 0.1266, 0.8806], ["O", 0.8867, 0.5143, 0.648], ["Al", 0.9903, 0.8778, 0.6911], ["O", 0.5931, 0.1048, 0.5611], ["Al", 0.6264, 0.1005, 0.9384], ["Ga", 0.273, 0.6216, 0.5048], ["Al", 0.4125, 0.9191, 0.942], ["O", 0.8701, 0.8545, 0.9682], ["O", 0.2017, 0.497, 0.9526], ["Ga", 0.6643, 0.9885, 0.7355], ["Al", 0.5091, 0.9116, 0.6724], ["Al", 0.6513, 0.5421, 0.7663], ["O", 0.9538, 0.9248, 0.466], ["O", 0.7725, 0.1065, 0.7465], ["O", 0.35, 0.9144, 0.8924], ["O", 0.8085, 0.7604, 0.4931], ["O", 0.0355, 0.6313, 0.8279], ["O", 0.11, 0.1033, 0.9752], ["O", 0.2552, 0.6507, 0.6433], ["Al", 0.8357, 0.3977, 0.8238], ["O", 0.1669, 0.634, 0.4575], ["Ga", 0.8821, 0.1442, 0.7039], ["O", 0.9216, 0.2659, 0.6145], ["O", 0.614, 0.6667, 0.7319], ["O", 0.2443, 0.0102, 0.7582], ["Ga", 0.8665, 0.9174, 0.5104], ["Al", 0.0697, 0.4554, 0.5351], ["O", 0.7126, 0.1945, 0.9066], ["Al", 0.9326, 0.6401, 0.8669], ["O", 0.8029, 0.429, 0.9521], ["O", 0.3309, 0.4313, 0.8889], ["Ga", 0.4875, 0.3038, 0.7383], ["O", 0.6542, 0.1462, 0.4633], ["O", 0.6724, 0.8988, 0.6844], ["O", 0.509, 0.0096, 0.7179], ["O", 0.0937, 0.2178, 0.7564], ["O", 0.5208, 0.2287, 0.6321], ["O", 0.2425, 0.1831, 0.9067], ["O", 0.0589, 0.5235, 0.5838], ["O", 0.8885, 0.1172, 0.5264], ["O", 0.3571, 0.1077, 0.5736], ["Ga", 0.3152, 0.1101, 0.5181], ["O", 0.5902, 0.6282, 0.8091], ["Ga", 0.5519, 0.7615, 0.7767], ["Al", 0.6453, 0.2331, 0.6616], ["Al", 0.2193, 0.8404, 0.884], ["O", 0.8462, 0.3108, 0.4649], ["O", 0.494, 0.7949, 0.955], ["Al", 0.1428, 0.6503, 0.7134], ["O", 0.4785, 0.6205, 0.8892], ["O", 0.0496, 0.3177, 0.944], ["O", 0.8158, 0.5545, 0.8466], ["O", 0.4802, 0.0551, 0.9281], ["O", 0.5659, 0.3474, 0.9421], ["O", 0.0184, 0.9708, 0.8041], ["Al", 0.8915, 0.242, 0.5644], ["Ga", 0.3251, 0.5086, 0.7659], ["O", 0.2406, 0.9595, 0.5199], ["O", 0.3265, 0.2958, 0.803], ["O", 0.1314, 0.8027, 0.6908], ["O", 0.4341, 0.0276, 0.4855], ["Ga", 0.1631, 0.6484, 0.598], ["O", 0.2749, 0.2463, 0.4949], ["Ga", 0.0775, 0.0547, 0.7634], ["O", 0.4174, 0.5488, 0.5157], ["O", 0.4759, 0.8767, 0.5534], ["Al", 0.433, 0.2001, 0.8189], ["O", 0.1067, 0.7004, 0.7626], ["O", 0.5461, 0.2037, 0.7832], ["Ga", 0.1467, 0.871, 0.5537], ["O", 0.6866, 0.8579, 0.7681], ["O", 0.0816, 0.1534, 0.4563], ["Ga", 0.2643, 0.827, 0.6583], ["O", 0.4684, 0.2257, 0.8702], ["O", 0.9833, 0.8869, 0.5544], ["Ga", 0.8306, 0.1545, 0.8688], ["Al", 0.5659, 0.6846, 0.9276], ["Al", 0.5773, 0.5447, 0.5236], ["O", 0.7616, 0.1165, 0.6622], ["Ga", 0.6588, 0.5953, 0.8587], ["Al", 0.9398, 0.413, 0.9227], ["Al", 0.7657, 0.9633, 0.6467], ["O", 0.2935, 0.5911, 0.8164], ["O", 0.2153, 0.4661, 0.5206], ["Ga", 0.9708, 0.2163, 0.4881], ["O", 0.3378, 0.9786, 0.6679], ["O", 0.7131, 0.4071, 0.784], ["O", 0.9206, 0.7897, 0.8796], ["O", 0.0326, 0.5342, 0.7191], ["O", 0.9174, 0.9188, 0.6445], ["Ga", 0.2366, 0.3414, 0.93], ["O", 0.6152, 0.151, 0.9881], ["O", 0.2399, 0.8832, 0.6032], ["Al", 0.7106, 0.3523, 0.9138], ["O", 0.4207, 0.8401, 0.7814], ["O", 0.6883, 0.7235, 0.8974], ["O", 0.3453, 0.3364, 0.9753], ["Al", 0.128, 0.6166, 0.9311], ["O", 0.7507, 0.9015, 0.5972], ["Al", 0.8696, 0.3659, 0.6508], ["Al", 0.9066, 0.8277, 0.5981], ["Al", 0.2392, 0.2695, 0.7614], ["Ga", 0.4829, 0.3729, 0.8942], ["Ga", 0.3997, 0.6156, 0.6748], ["Ga", 0.8588, 0.6358, 0.5229], ["Ga", 0.3716, 0.0913, 0.8868], ["Al", 0.9418, 0.5975, 0.611], ["O", 0.8551, 0.6845, 0.577], ["O", 0.0285, 0.7283, 0.6193], ["O", 0.225, 0.6796, 0.892], ["O", 0.6155, 0.6161, 0.9744], ["O", 0.2976, 0.6118, 0.7209], ["O", 0.8066, 0.6199, 0.7641], ["Al", 0.3157, 0.9323, 0.8011], ["O", 0.1963, 0.712, 0.547], ["Ga", 0.74, 0.3817, 0.5016]]}, "structure_after_r2scan": {"lattice_angstrom": [[11.336, 0.0, 0.0], [0.0, 11.336, 0.0], [0.0, 0.0, 32.492]], "sites_fractional": [["Ga", 0.0181, 0.0134, 0.4304], ["Ga", 0.2627, 0.2733, 0.4356], ["Ga", 0.029, 0.5489, 0.4422], ["Ga", 0.258, 0.7388, 0.4263], ["Ga", 0.5279, 0.0496, 0.4402], ["Ga", 0.7469, 0.2316, 0.4253], ["Ga", 0.5108, 0.4851, 0.4424], ["Ga", 0.7096, 0.7196, 0.4468], ["As", 0.118, 0.3863, 0.3967], ["As", 0.3804, 0.1365, 0.3932], ["As", 0.1379, 0.8808, 0.3904], ["As", 0.3917, 0.614, 0.3904], ["As", 0.6292, 0.3776, 0.3906], ["As", 0.8767, 0.1128, 0.3858], ["As", 0.6196, 0.8777, 0.4015], ["As", 0.8702, 0.6347, 0.3987], ["Ga", 0.0018, 0.2553, 0.3497], ["Ga", 0.2597, 0.0062, 0.348], ["Ga", 0.9994, 0.753, 0.3506], ["Ga", 0.2504, 0.5006, 0.35], ["Ga", 0.5027, 0.2552, 0.3477], ["Ga", 0.7415, 0.9893, 0.349], ["Ga", 0.5016, 0.7539, 0.3503], ["Ga", 0.7583, 0.5042, 0.3499], ["As", 0.125, 0.125, 0.3053], ["As", 0.375, 0.375, 0.3053], ["As", 0.125, 0.625, 0.3053], ["As", 0.375, 0.875, 0.3053], ["As", 0.625, 0.125, 0.3053], ["As", 0.875, 0.375, 0.3053], ["As", 0.625, 0.625, 0.3053], ["As", 0.875, 0.875, 0.3053], ["Ga", 0.0, 0.0, 0.2617], ["Ga", 0.25, 0.25, 0.2617], ["Ga", 0.0, 0.5, 0.2617], ["Ga", 0.25, 0.75, 0.2617], ["Ga", 0.5, 0.0, 0.2617], ["Ga", 0.75, 0.25, 0.2617], ["Ga", 0.5, 0.5, 0.2617], ["Ga", 0.75, 0.75, 0.2617], ["As", 0.125, 0.375, 0.2181], ["As", 0.375, 0.125, 0.2181], ["As", 0.125, 0.875, 0.2181], ["As", 0.375, 0.625, 0.2181], ["As", 0.625, 0.375, 0.2181], ["As", 0.875, 0.125, 0.2181], ["As", 0.625, 0.875, 0.2181], ["As", 0.875, 0.625, 0.2181], ["Ga", 0.0, 0.25, 0.1744], ["Ga", 0.25, 0.0, 0.1744], ["Ga", 0.0, 0.75, 0.1744], ["Ga", 0.25, 0.5, 0.1744], ["Ga", 0.5, 0.25, 0.1744], ["Ga", 0.75, 0.0, 0.1744], ["Ga", 0.5, 0.75, 0.1744], ["Ga", 0.75, 0.5, 0.1744], ["As", 0.125, 0.125, 0.1308], ["As", 0.375, 0.375, 0.1308], ["As", 0.125, 0.625, 0.1308], ["As", 0.375, 0.875, 0.1308], ["As", 0.625, 0.125, 0.1308], ["As", 0.875, 0.375, 0.1308], ["As", 0.625, 0.625, 0.1308], ["As", 0.875, 0.875, 0.1308], ["Ga", 0.9898, 0.0073, 0.087], ["Ga", 0.2521, 0.2481, 0.0899], ["Ga", 0.9954, 0.5028, 0.0857], ["Ga", 0.2451, 0.7517, 0.0868], ["Ga", 0.4952, 0.0051, 0.0858], ["Ga", 0.7485, 0.2485, 0.0843], ["Ga", 0.4995, 0.5001, 0.0884], ["Ga", 0.7588, 0.7432, 0.0862], ["As", 0.1212, 0.364, 0.0467], ["As", 0.3773, 0.1411, 0.0445], ["As", 0.1097, 0.8756, 0.0467], ["As", 0.3687, 0.6159, 0.0431], ["As", 0.6213, 0.3799, 0.0439], ["As", 0.8694, 0.1202, 0.0355], ["As", 0.6303, 0.8698, 0.0456], ["As", 0.8852, 0.6271, 0.0352], ["Ga", 0.0331, 0.223, 0.9982], ["Ga", 0.2328, 0.0152, 0.0122], ["Ga", 0.0037, 0.7807, 0.9906], ["Ga", 0.2714, 0.456, 0.0054], ["Ga", 0.5064, 0.2632, 0.9944], ["Ga", 0.7689, 0.9537, 0.9961], ["Ga", 0.5218, 0.7227, 0.0084], ["Ga", 0.7344, 0.5067, 0.9986], ["Ga", 0.3368, 0.036, 0.7226], ["O", 0.9466, 0.4105, 0.7904], ["O", 0.9783, 0.5405, 0.4993], ["O", 0.6233, 0.418, 0.8754], ["Al", 0.339, 0.5641, 0.8701], ["O", 0.3399, 0.7621, 0.4768], ["O", 0.0845, 0.9391, 0.898], ["O", 0.6042, 0.2473, 0.7141], ["Al", 0.6146, 0.9388, 0.5692], ["O", 0.4529, 0.4347, 0.7586], ["O", 0.7407, 0.5208, 0.5247], ["O", 0.9208, 0.2938, 0.7031], ["Ga", 0.6896, 0.2312, 0.775], ["Al", 0.7566, 0.7388, 0.7395], ["Ga", 0.3779, 0.9522, 0.5954], ["Ga", 0.7051, 0.1195, 0.5194], ["Ga", 0.9655, 0.5789, 0.7778], ["O", 0.7137, 0.3649, 0.6503], ["O", 0.11, 0.7451, 0.9477], ["O", 0.9985, 0.3123, 0.5332], ["O", 0.206, 0.8203, 0.8382], ["Al", 0.3481, 0.3833, 0.5076], ["O", 0.3302, 0.199, 0.7276], ["O", 0.5648, 0.5082, 0.5767], ["O", 0.5832, 0.4007, 0.489], ["O", 0.8071, 0.9755, 0.8705], ["O", 0.7881, 0.2245, 0.8216], ["O", 0.7108, 0.9525, 0.5214], ["O", 0.3384, 0.9085, 0.9948], ["Al", 0.1645, 0.6802, 0.8182], ["O", 0.3691, 0.0279, 0.8354], ["O", 0.1842, 0.3928, 0.7537], ["Ga", 0.3818, 0.8886, 0.5061], ["Ga", 0.9659, 0.9451, 0.8578], ["O", 0.8525, 0.3422, 0.8832], ["O", 0.5213, 0.9516, 0.6233], ["Ga", 0.0922, 0.0951, 0.9178], ["O", 0.5948, 0.6211, 0.4688], ["O", 0.694, 0.9497, 0.9443], ["O", 0.8799, 0.7861, 0.716], ["O", 0.3728, 0.3917, 0.4524], ["O", 0.7432, 0.2712, 0.5449], ["O", 0.4793, 0.4825, 0.6651], ["O", 0.424, 0.2821, 0.54], ["Al", 0.0228, 0.3679, 0.7437], ["Al", 0.4863, 0.1982, 0.579], ["O", 0.9879, 0.5434, 0.9123], ["Ga", 0.575, 0.4334, 0.624], ["O", 0.9897, 0.0163, 0.7136], ["O", 0.4199, 0.7649, 0.6747], ["Ga", 0.7906, 0.8498, 0.9105], ["O", 0.9807, 0.1261, 0.8789], ["O", 0.9027, 0.5072, 0.6498], ["Al", 0.9826, 0.8681, 0.6916], ["O", 0.5954, 0.0963, 0.5626], ["Al", 0.6202, 0.0859, 0.9399], ["Ga", 0.2712, 0.6204, 0.5036], ["Al", 0.4082, 0.906, 0.9492], ["O", 0.8754, 0.8528, 0.9668], ["O", 0.1942, 0.4882, 0.9551], ["Ga", 0.6534, 0.9801, 0.7371], ["Al", 0.4972, 0.9017, 0.6746], ["Al", 0.6654, 0.5394, 0.7692], ["O", 0.9682, 0.9181, 0.4698], ["O", 0.7622, 0.0992, 0.7475], ["O", 0.3097, 0.9086, 0.9081], ["O", 0.8068, 0.7552, 0.4925], ["O", 0.03, 0.6113, 0.8325], ["O", 0.1146, 0.0919, 0.976], ["O", 0.2564, 0.6481, 0.6394], ["Al", 0.8263, 0.3833, 0.8264], ["O", 0.1656, 0.6316, 0.4563], ["Ga", 0.8758, 0.1353, 0.7058], ["O", 0.9143, 0.2626, 0.6147], ["O", 0.6164, 0.6546, 0.734], ["O", 0.2321, 0.9901, 0.7647], ["Ga", 0.8657, 0.9103, 0.5102], ["Al", 0.0659, 0.4519, 0.5335], ["O", 0.708, 0.1821, 0.9095], ["Al", 0.921, 0.6263, 0.8696], ["O", 0.7992, 0.4165, 0.9539], ["O", 0.3299, 0.4174, 0.8905], ["Ga", 0.4686, 0.2852, 0.7404], ["O", 0.6545, 0.1403, 0.4634], ["O", 0.6627, 0.896, 0.6857], ["O", 0.4955, 0.9908, 0.7224], ["O", 0.0774, 0.2007, 0.7595], ["O", 0.5331, 0.2576, 0.6256], ["O", 0.2355, 0.1748, 0.9084], ["O", 0.0576, 0.5211, 0.5819], ["O", 0.8866, 0.1138, 0.5261], ["O", 0.3578, 0.1035, 0.5779], ["Ga", 0.3256, 0.1282, 0.5209], ["O", 0.5874, 0.6156, 0.8099], ["Ga", 0.542, 0.7473, 0.7774], ["Al", 0.6454, 0.2311, 0.6627], ["Al", 0.1869, 0.8211, 0.8968], ["O", 0.8439, 0.307, 0.465], ["O", 0.4874, 0.7767, 0.9542], ["Al", 0.1293, 0.645, 0.7187], ["O", 0.4807, 0.6045, 0.8889], ["O", 0.0463, 0.3038, 0.9449], ["O", 0.8065, 0.5399, 0.8482], ["O", 0.4767, 0.0347, 0.9293], ["O", 0.562, 0.3373, 0.9437], ["O", 0.9978, 0.9525, 0.8041], ["Al", 0.8885, 0.2382, 0.5643], ["Ga", 0.3073, 0.4978, 0.7652], ["O", 0.2409, 0.9675, 0.5232], ["O", 0.3036, 0.2545, 0.8093], ["O", 0.1218, 0.7896, 0.6924], ["O", 0.4329, 0.0335, 0.487], ["Ga", 0.1601, 0.6472, 0.5956], ["O", 0.2528, 0.2443, 0.4925], ["Ga", 0.0656, 0.038, 0.7658], ["O", 0.4131, 0.5383, 0.5131], ["O", 0.4724, 0.8731, 0.553], ["Al", 0.4228, 0.1734, 0.8227], ["O", 0.1062, 0.692, 0.7688], ["O", 0.5335, 0.1902, 0.7859], ["Ga", 0.1427, 0.8726, 0.5531], ["O", 0.6749, 0.8489, 0.7699], ["O", 0.0725, 0.1536, 0.4523], ["Ga", 0.2564, 0.8153, 0.6591], ["O", 0.4622, 0.2051, 0.8733], ["O", 0.9785, 0.8838, 0.5556], ["Ga", 0.8218, 0.1445, 0.8703], ["Al", 0.5653, 0.6693, 0.9289], ["Al", 0.5723, 0.5311, 0.5232], ["O", 0.7557, 0.1103, 0.6629], ["Ga", 0.6479, 0.5793, 0.8604], ["Al", 0.9346, 0.3993, 0.9248], ["Al", 0.757, 0.956, 0.6476], ["O", 0.2882, 0.5756, 0.8172], ["O", 0.2111, 0.4643, 0.5189], ["Ga", 0.9696, 0.2126, 0.4876], ["O", 0.3256, 0.9643, 0.6726], ["O", 0.7069, 0.3964, 0.7835], ["O", 0.9136, 0.7768, 0.88], ["O", 0.0244, 0.5255, 0.725], ["O", 0.9083, 0.909, 0.6456], ["Ga", 0.2353, 0.3312, 0.9316], ["O", 0.6107, 0.1388, 0.9892], ["O", 0.2339, 0.8778, 0.6041], ["Al", 0.7061, 0.3399, 0.916], ["O", 0.405, 0.8144, 0.7859], ["O", 0.6871, 0.7086, 0.8987], ["O", 0.3421, 0.3283, 0.9766], ["Al", 0.1256, 0.6017, 0.9296], ["O", 0.7428, 0.8932, 0.5983], ["Al", 0.8705, 0.3616, 0.6528], ["Al", 0.9016, 0.8216, 0.5984], ["Al", 0.2235, 0.2489, 0.7659], ["Ga", 0.4799, 0.3529, 0.8951], ["Ga", 0.3873, 0.6041, 0.674], ["Ga", 0.8536, 0.6299, 0.5226], ["Ga", 0.3592, 0.0725, 0.8918], ["Al", 0.942, 0.5915, 0.6106], ["O", 0.851, 0.6776, 0.5774], ["O", 0.0259, 0.7244, 0.6185], ["O", 0.2215, 0.6544, 0.8899], ["O", 0.6164, 0.6077, 0.9763], ["O", 0.2808, 0.5968, 0.7195], ["O", 0.8083, 0.6169, 0.7688], ["Al", 0.3032, 0.9091, 0.8076], ["O", 0.1932, 0.7132, 0.5452], ["Ga", 0.7376, 0.3756, 0.5016]]}, "definitions": "The barrier for holes is the channel's valence edge less the insulator's, and that for electrons is the insulator's conduction edge less the channel's. By our own rule, the glass's valence edge passes over one filled level for every 20 anions, which in oxides usually puts it 0.2 to 0.7 eV under the highest, and with nitrogen can put it further. Its conduction edge passes over up to as many empty levels that are spread over fewer than ten atoms.", "run_times": ["r²SCAN and HSE06 on the channel's crystal in our DFT code (8 atoms): 46 s on 16 vCPUs (Intel Xeon).", "melt, quench and vibrations of the glass with PET-MAD, 6 runs (125 atoms): 2,563 to 3,198 s each on 4 vCPUs (AMD EPYC).", "r²SCAN relaxation of the glass in our DFT code, 6 runs (125 atoms): 83 to 258 s each on 16 vCPUs (AMD EPYC).", "levels of the glass in our DFT code, once with HSE06 and twice with dielectric-dependent PBE0, 6 runs (125 atoms): 264 to 330 s each on 16 vCPUs (AMD EPYC).", "melt and quench of the insulator on the channel with PET-MAD, 10 runs (255 atoms): 643 to 1,716 s each on 16 vCPUs (AMD EPYC, Intel Xeon).", "r²SCAN relaxation of the stack in our DFT code, 10 runs (255 atoms): 198 to 668 s each on 16 vCPUs (AMD EPYC, Intel Xeon)."]}